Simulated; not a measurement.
{"material": "amorphous Ge₂₈Se₃₆Te₃₆", "family": "selector and phase-change alloys", "design": {"base": "Te", "second": "Ge", "second_percent": 28, "third": "Se", "third_percent": 36, "fourth": null, "fourth_percent": 0}, "nominal_atomic_percent": {"Ge": 28.0, "Se": 36.0, "Te": 36.0}, "method": "One cell of this glass, which learned potentials quenched from the melt and DFT then relaxed. One cell's values scatter about the glass's. The melts were cooled under a load, which was chosen to bring six trial glasses near their measured densities. So fast a quench leaves more disorder than a real glass has, and the composition may really crystallise or unmix. The cells were relaxed in r²SCAN+rVV10 at one k-point, without spin, first by VASP and then more tightly by our DFT code, which moved this cell's atoms by up to 1.29 Å. The density, the neighbours, the spectrum and HSE06's levels are our DFT code's, of the cells as it left them. The moduli, the formation energy and any dielectric constant are VASP's, of the cells as VASP had left them. A cell counts as relaxed if no force is over 0.15 eV/Å. A learned potential proposes how the ions follow a strain or a field, and directions in which it slides are pinned. That can leave one cell's modulus a fifth too high. The moduli are Voigt's averages, an upper bound. Neighbours are counted within 0.4 Å of the sum of their covalent radii but not across four-membered rings, and their means are over the atoms. The mean bond length averages each kind of bond's median. The formation energy is from the elements' crystals and molecules, whose runs had their own cutoff and k-meshes, with no correction. The electrons' responses are plain r²SCAN's. The spectrum is our DFT code's, of independent electrons on a 2×2×2 mesh, with the empty bands raised by HSE06's shift. Tauc's line is fitted where α is 100,000 to 400,000 per cm. The index is at 1550 nm, from that spectrum alone. The index leaves out the defects' absorption, below the Tauc gap or under 0.25 eV in r²SCAN. From that cut up to the foot of the range of Tauc's fit, or to 0.2 eV above the cut if that is higher, ε₂ is capped by a curve of Tauc's form, (1 − cut/E)², which is scaled to meet the spectrum there, so that ε₂ falls to zero with no step. That shape is a choice. The cut, and the share of ε₂ that the cap keeps, are the whole glass's. A nearly gapless cell's index can be a fifth from the others'. In plain r²SCAN this cell's gap is 0.80 eV at Γ, but 0.75 eV on the spectrum's mesh, so a gap at Γ overstates its band gap.", "check_against_measurements": {"summary": "Against measurements on chalcogenide films and glasses, this method's mean error, and its root-mean-square error in a change, were: density 3% low and 4% (32 cases, and 1 with no value); Young's modulus 14% low and 20% (32 cases); index 7% high and 11% (18 cases); dielectric constant κ 4% high and 24% (8 cases, and 2 with no value); Tauc gap 22% low and 29% (27 cases). Over amorphous materials of all sorts, they were 1% high and 2% for 50 bond lengths, and 1% high and 13% for 53 coordination numbers. Between like materials the Tauc gap did no better than predicting no change. There were too few cases to judge dielectric constant κ. No formation energy or thermal conductivity was compared. The check didn't have the cap on the spectrum, or our DFT code's relaxation, spectra and levels, so the errors with those are untested.", "properties": {"density": {"bar": "met", "least_change_taken_as_resolved": "10%"}, "Young's modulus": {"bar": "missed, with an error in a change of 20%, against a bar of 13% and 44% for predicting no change", "least_change_taken_as_resolved": "22%"}, "refractive index": {"bar": "missed, with an error in a change of 11%, against a bar of 3.5% and 22% for predicting no change", "least_change_taken_as_resolved": "13%"}, "mean bond length": {"bar": "missed, with an error in a change of 2.7% among films, against a bar of 2% and 22% for predicting no change", "least_change_taken_as_resolved": "4%"}, "mean coordination number": {"bar": "missed, with an error in a change of 13% (15% among films), against a bar of 10% and 69% for predicting no change", "least_change_taken_as_resolved": "17%"}}, "failed": {"Tauc gap, between like materials": "an error in a change of 29%, against a bar of 9% and 24% for predicting no change"}}, "atoms_in_the_cell": {"Ge": 28, "Se": 36, "Te": 36}, "density_g_per_cm3": 4.853, "youngs_modulus_gpa": null, "mean_coordination": 2.56, "mean_bond_length_angstrom": 2.512, "formation_energy_ev_per_atom": -0.069, "refractive_index": 3.104, "tauc_gap_ev": 1.143, "bulk_modulus_gpa": null, "shear_modulus_gpa": null, "hse06_gap_between_levels_at_gamma_ev": 1.201, "failures": ["It gave no response to a field. As VASP had left it, its gap in r²SCAN is under 0.25 eV, which is too narrow for a finite field."], "structure_from_the_learned_potential": {"cubic_cell_side_angstrom": 14.706, "positions_angstrom": {"Ge": [[7.387, 9.356, 2.402], [11.817, 0.221, 12.46], [8.793, 0.83, 1.803], [7.184, 5.78, 3.287], [14.024, 12.493, 13.763], [0.053, 4.123, 3.15], [3.811, 13.457, 5.878], [2.759, 13.847, 14.55], [8.112, 8.077, 14.122], [3.417, 5.258, 3.334], [5.832, 14.423, 8.142], [2.689, 7.495, 5.618], [5.882, 11.392, 14.433], [13.171, 7.488, 12.491], [8.378, 8.05, 8.904], [9.552, 3.88, 3.915], [12.967, 10.862, 2.244], [6.53, 9.527, 11.535], [2.669, 10.224, 7.48], [1.821, 3.203, 6.07], [1.028, 9.141, 14.596], [0.298, 7.994, 2.968], [4.984, 14.651, 11.567], [11.347, 7.508, 9.465], [5.071, 7.181, 7.817], [13.602, 4.086, 14.324], [5.671, 1.456, 0.147], [10.969, 0.016, 8.995]], "Se": [[6.423, 14.413, 13.451], [10.183, 1.597, 3.571], [2.405, 3.895, 8.264], [2.917, 7.858, 3.248], [9.438, 9.085, 1.301], [13.62, 13.603, 11.707], [7.007, 9.944, 9.22], [3.731, 12.071, 0.974], [8.43, 10.109, 12.756], [7.441, 4.123, 4.989], [2.783, 11.275, 9.545], [13.383, 8.342, 14.652], [0.944, 10.992, 13.005], [10.326, 8.572, 7.599], [0.665, 5.166, 5.22], [6.524, 1.156, 2.337], [5.384, 5.306, 1.833], [9.406, 6.817, 10.65], [12.349, 9.132, 10.893], [9.153, 5.285, 2.038], [1.912, 4.205, 1.659], [4.186, 5.642, 6.221], [12.919, 13.872, 7.91], [0.628, 10.399, 2.071], [3.507, 0.111, 7.816], [12.03, 8.948, 3.287], [4.703, 10.763, 12.294], [7.268, 6.411, 7.642], [3.349, 1.384, 0.487], [6.169, 13.191, 10.121], [6.134, 12.931, 6.315], [9.762, 13.732, 12.499], [7.221, 7.934, 4.327], [12.835, 5.794, 8.795], [4.596, 9.168, 6.448], [0.664, 7.141, 11.738]], "Te": [[10.103, 12.57, 10.236], [9.543, 2.293, 14.455], [5.618, 8.775, 0.616], [7.023, 11.868, 3.15], [2.55, 13.923, 11.948], [1.932, 11.7, 5.512], [3.82, 7.184, 10.083], [14.188, 1.614, 3.56], [6.533, 3.772, 13.915], [0.01, 1.388, 6.254], [11.775, 11.604, 7.541], [3.31, 0.066, 3.708], [13.76, 8.861, 5.243], [3.995, 2.508, 4.702], [7.42, 2.88, 11.439], [9.562, 0.861, 6.941], [2.534, 3.969, 12.576], [1.167, 5.904, 13.996], [0.326, 14.119, 0.824], [11.578, 4.912, 5.153], [4.876, 2.352, 10.527], [0.376, 10.221, 9.927], [9.209, 12.882, 1.719], [11.694, 5.374, 12.873], [11.551, 2.018, 10.581], [1.468, 1.831, 9.517], [11.807, 11.539, 14.673], [11.116, 4.159, 7.814], [0.975, 8.301, 7.849], [6.029, 6.929, 11.699], [10.619, 12.224, 5.054], [12.785, 5.226, 1.955], [12.123, 1.281, 0.114], [7.304, 1.899, 8.095], [12.966, 12.904, 3.88], [0.099, 3.048, 11.576]]}}, "structure_relaxed_by_dft": {"cubic_cell_side_angstrom": 14.798, "positions_angstrom": {"Ge": [[7.82, 9.371, 2.48], [11.779, 14.755, 12.458], [8.832, 0.989, 1.711], [7.317, 5.857, 3.409], [14.145, 12.345, 13.773], [0.164, 4.155, 3.012], [4.03, 13.588, 5.951], [2.774, 14.053, 14.657], [7.877, 8.169, 14.198], [3.48, 5.425, 3.357], [5.997, 14.436, 8.27], [3.058, 7.745, 5.7], [5.919, 11.715, 14.463], [13.245, 7.665, 12.607], [8.326, 8.143, 9.113], [9.644, 3.884, 3.983], [12.883, 10.824, 2.292], [6.401, 9.612, 11.698], [2.641, 10.362, 7.507], [1.772, 3.212, 6.047], [1.355, 9.413, 0.15], [0.19, 8.11, 3.062], [4.941, 0.041, 11.589], [11.286, 7.693, 9.732], [5.081, 7.219, 8.025], [13.655, 4.25, 14.263], [5.62, 1.547, 0.175], [11.025, 14.581, 8.964]], "Se": [[6.332, 14.606, 13.529], [10.22, 1.603, 3.533], [2.204, 3.903, 8.301], [2.853, 8.098, 3.404], [9.615, 8.723, 1.142], [13.553, 13.374, 11.714], [6.858, 9.983, 9.372], [3.795, 12.271, 0.975], [8.364, 10.156, 12.851], [7.583, 4.223, 5.137], [2.378, 11.518, 9.526], [13.933, 8.225, 14.793], [1.072, 10.938, 13.051], [10.268, 8.881, 7.947], [0.662, 5.163, 5.116], [6.582, 1.234, 2.331], [5.508, 5.563, 1.931], [9.344, 6.897, 10.859], [12.206, 9.339, 11.229], [9.182, 5.228, 2.084], [2.029, 4.552, 1.547], [4.239, 5.763, 6.283], [13.251, 14.082, 8.208], [0.481, 10.607, 2.294], [3.705, 0.17, 7.855], [12.033, 8.842, 3.285], [4.593, 10.853, 12.497], [7.279, 6.482, 7.807], [3.297, 1.494, 0.577], [6.057, 13.19, 10.28], [6.289, 12.891, 6.474], [9.657, 13.636, 12.357], [7.577, 8.048, 4.446], [12.728, 5.937, 8.986], [4.751, 9.3, 6.68], [0.372, 6.987, 11.435]], "Te": [[10.076, 12.446, 10.161], [9.666, 2.303, 14.426], [5.745, 9.207, 0.964], [8.017, 12.005, 3.401], [2.494, 14.24, 12.071], [2.213, 11.818, 5.431], [3.743, 7.307, 10.232], [14.745, 1.57, 3.309], [6.518, 3.812, 13.979], [14.795, 1.354, 6.087], [13.397, 11.627, 7.532], [3.527, 0.093, 3.783], [13.701, 8.74, 5.346], [4.003, 2.597, 4.742], [7.483, 2.827, 11.563], [9.73, 0.686, 6.89], [2.304, 3.777, 12.468], [1.131, 5.958, 13.74], [0.26, 14.089, 0.698], [11.803, 4.643, 5.227], [5.016, 2.401, 10.417], [14.77, 10.565, 9.768], [9.358, 13.162, 1.303], [11.633, 5.703, 13.181], [11.477, 1.772, 10.596], [1.117, 1.826, 9.356], [11.966, 11.262, 14.675], [11.003, 4.398, 7.904], [1.173, 8.192, 7.514], [5.881, 7.04, 11.985], [10.326, 11.71, 5.266], [12.879, 5.155, 1.905], [12.156, 1.06, 14.774], [7.555, 1.755, 8.198], [12.226, 12.909, 3.849], [14.625, 2.818, 11.599]]}}, "structure_as_vasp_had_left_it": {"cubic_cell_side_angstrom": 14.828, "positions_angstrom": {"Ge": [[7.548, 9.376, 2.384], [11.928, 0.142, 12.562], [8.864, 0.805, 1.855], [7.194, 5.808, 3.357], [14.208, 12.526, 13.879], [0.051, 4.242, 3.134], [3.899, 13.653, 5.971], [2.868, 13.979, 14.674], [8.082, 8.112, 14.162], [3.425, 5.375, 3.362], [5.954, 14.55, 8.239], [2.831, 7.715, 5.701], [5.984, 11.54, 14.557], [13.196, 7.588, 12.534], [8.388, 8.127, 8.976], [9.565, 3.88, 3.98], [13.099, 10.975, 2.305], [6.601, 9.638, 11.631], [2.701, 10.378, 7.554], [1.734, 3.267, 6.104], [1.073, 9.237, 14.761], [0.277, 8.027, 3.052], [5.034, 14.772, 11.657], [11.361, 7.56, 9.529], [5.048, 7.268, 7.934], [13.556, 4.268, 14.472], [5.752, 1.42, 0.154], [11.14, 14.722, 9.099]], "Se": [[6.447, 14.47, 13.578], [10.196, 1.599, 3.655], [2.287, 3.945, 8.329], [2.873, 8.036, 3.331], [9.544, 8.893, 1.237], [13.689, 13.563, 11.808], [7.049, 10.045, 9.295], [3.81, 12.157, 0.934], [8.538, 10.147, 12.842], [7.487, 4.192, 5.104], [2.631, 11.444, 9.647], [13.565, 8.34, 14.728], [0.944, 10.972, 13.053], [10.341, 8.625, 7.665], [0.608, 5.254, 5.221], [6.579, 1.106, 2.356], [5.399, 5.365, 1.885], [9.416, 6.866, 10.715], [12.332, 9.22, 10.975], [9.102, 5.201, 2.063], [1.903, 4.402, 1.621], [4.182, 5.771, 6.255], [13.199, 13.909, 8.175], [0.627, 10.444, 2.11], [3.642, 0.231, 7.876], [12.064, 9.134, 3.384], [4.797, 10.911, 12.398], [7.239, 6.489, 7.738], [3.416, 1.432, 0.423], [6.123, 13.234, 10.197], [6.206, 13.057, 6.391], [9.791, 13.912, 12.518], [7.31, 7.999, 4.332], [12.825, 5.814, 8.873], [4.682, 9.3, 6.553], [0.48, 7.068, 11.636]], "Te": [[10.231, 12.601, 10.367], [9.675, 2.203, 14.598], [5.685, 8.906, 0.642], [7.31, 11.854, 3.254], [2.595, 14.074, 12.076], [2.016, 11.892, 5.587], [3.83, 7.389, 10.217], [14.5, 1.695, 3.474], [6.666, 3.7, 14.037], [14.744, 1.445, 6.218], [12.13, 11.657, 7.636], [3.34, 0.114, 3.803], [13.857, 8.914, 5.289], [3.92, 2.6, 4.748], [7.547, 2.791, 11.539], [9.733, 0.727, 7.031], [2.449, 3.983, 12.641], [1.082, 5.99, 13.959], [0.408, 14.188, 0.787], [11.714, 4.733, 5.2], [4.973, 2.36, 10.624], [0.256, 10.418, 9.907], [9.394, 13.018, 1.757], [11.652, 5.53, 13.024], [11.73, 1.945, 10.664], [1.362, 1.861, 9.543], [11.991, 11.565, 14.821], [11.096, 4.197, 7.885], [1.064, 8.358, 7.782], [6.054, 7.046, 11.826], [10.929, 12.439, 5.213], [12.828, 5.333, 1.997], [12.292, 1.217, 0.09], [7.511, 1.86, 8.207], [13.181, 13.085, 3.852], [14.82, 3.071, 11.583]]}}, "notes_on_the_results": {"why_null": "Values of youngs_modulus_gpa, bulk_modulus_gpa and shear_modulus_gpa that aren't known to be sound are left out."}, "run_times": ["melt and quench on a learned NEP in LAMMPS, and an anneal on PET-MAD-S 1.6, 6 runs (100 atoms): 1,349 to 1,398 s each on 4 vCPUs (AMD EPYC).", "r²SCAN+rVV10 relaxation in our DFT code, 6 runs (100 atoms): 111 to 480 s each on 8 vCPUs (AMD EPYC, Intel Xeon).", "r²SCAN optical spectrum and HSE06 levels in our DFT code, 6 runs (100 atoms): 126 to 208 s each on 16 vCPUs (AMD EPYC, Intel Xeon)."]}